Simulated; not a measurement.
{"formula": "Ca3In2As4", "space_group": "Pnnm", "property": "large polarons", "method": {"name": "r²SCAN+rVV10, by Fröhlich's model and Feynman's solution of it, from the band masses, the Born charges and the vibrations at Γ, with the response to a field in r²SCAN", "program": "dft", "known_error": "In our tests on six simple semiconductors and halides, the electrons' coupling lay within 20% of the value that follows from measurements in five (listed by Devreese, arXiv:cond-mat/0004497) and was half of it in CuCl (whose measured phonon we took from memory), and holes, edges of d or f bands and compounds of Pb, Bi or Po weren't tested."}, "notes": ["Spin–orbit coupling is left out. Where an edge is made of the levels of In or As, other than s levels, it can change that carrier's mass severalfold, and the other values change with the mass.", "Masses are in electron masses, at the polar phonons' energy from each band edge, and α is the Fröhlich coupling. The model leaves out short-range forces, which can trap a carrier whatever its α."], "caution": "Some of these results are doubtful; see the notes after them.", "structure": {"cell": {"a": 6.606, "b": 16.095, "c": 4.314}, "sites": [["Ca", "2a", 0, 0, 0], ["Ca", "4g", 0.2779, 0.1954, 0], ["In", "4g", 0.14, 0.4117, 0], ["As", "4g", 0.2289, 0.827, 0], ["As", "4g", 0.2576, 0.5708, 0]], "relaxed_in": "r²SCAN+rVV10", "starting_structure": "a calculated one from the Materials Project"}, "values": {"electron_frohlich_coupling": 0.336, "electron_polaron_binding_meV": 8.4, "electron_polaron_mass_m_e": 0.11, "hole_frohlich_coupling": 0.501, "hole_polaron_binding_meV": 13, "hole_polaron_mass_m_e": 0.24, "mean_longitudinal_polar_phonon_meV": 25}, "ground_state": {"method": "r²SCAN+rVV10", "program": "dft", "energy_above_hull_meV_per_atom": 0, "magnetic_order": "none"}, "notes_on_the_results": {"notes": ["ε∞ is 10.36 and ε₀ is 19.3, and 1/ε∞ − 1/ε₀, as a mean over directions, is 0.0442. The longitudinal polar modes that screen most lie between 13 and 32 meV.", "Electrons, at Γ: the conductivity mass is 0.11, and α uses ⟨√m⟩² = 0.10. Summed over the polar modes, α is 0.34, and with a mean phonon of 25 meV the length √(ħ/2mω) is 38.7 Å. The polaron is bound by 8.4 meV, and its mass is 0.11.", "Holes, at Γ: the conductivity mass is 0.21, and α uses ⟨√m⟩² = 0.26. Summed over the polar modes, α is 0.50, and with a mean phonon of 26 meV the length √(ħ/2mω) is 23.9 Å. The polaron is bound by 13.0 meV, and its mass is 0.24. With the band's anisotropy, the coupling adds to the polaron's mass, to first order, as α = 0.76 would in a round band. By direction and band, the masses run from about 0.068 to 0.65 or more, so one mass stands for them only roughly.", "Each band within 0.12 eV of an edge is calculated out to 0.4 Å⁻¹ from it, and interpolated smoothly between the calculated directions. The conductivity mass is from the carriers' mean squared speed in those bands, by Boltzmann's weights. Their kT is set to two fifths of the phonons' energy, so that a parabolic band's current would be carried at that energy.", "For the coupling and the range of masses, a band is taken as a parabola in each direction, which understates α and the polaron's mass where it flattens further out. Where it doesn't reach the phonons' energy, the parabola is fitted where it comes nearest to that, and is rough. In the coupling, a split-off band counts by its Boltzmann factor at 300 K, or is left out if it's over 0.04 eV away and flat in some direction. A polaron's mass is the conductivity mass times the factor that Feynman's whole solution gives for the ellipsoid that best fits its band.", "With so narrow a calculated gap, ε∞ and a light band's mass can be far off, and the polarons' values with them.", "The remaining notes are on the crystal's structure and ground state.", "Learned potentials relaxed some other structures of this formula and put them higher, and DFT didn't calculate them, so one may still be lower.", "At its size, the gap in r²SCAN+rVV10 is typically 20 to 40% too narrow, by our tests, and can be under half the real one."]}, "run_times": {"this_property": ["r²SCAN+rVV10 finite-difference Γ-point phonons with their ground state (18 atoms, 84 k-points): 4.2 min on 16 vCPUs (AMD EPYC).", "r²SCAN DFPT permittivity and Born charges with their ground state (18 atoms, 84 k-points, further k-points of its own for the field's response): 2.5 min on 16 vCPUs (AMD EPYC).", "r²SCAN+rVV10 single point with band energies (18 atoms, 48 k-points, bands at 56 k-points): 18 s on 16 vCPUs (AMD EPYC).", "Together these used 1.9 vCPU-hours."]}}